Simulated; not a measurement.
{"formula": "Ti2O(PO4)2·2H2O", "space_group": "P-1", "property": "elastic stiffness", "method": {"name": "r²SCAN, from the stresses under strains of about 1% with the atoms relaxed, at 0 K", "program": "dft", "known_error": "In our tests of r²SCAN on semiconductors and insulators without moments, the bulk modulus was typically 6% from the measured one (167 crystals), and the shear modulus 4%, mostly too high (57)."}, "notes": ["The constants are the independent ones, in Voigt's notation, with x along a and y in the plane of a and b.", "The first three moduli are a polycrystal's, as Hill's means of Reuss's and Voigt's bounds, and they give the sound speeds and the Debye temperature. The hydrostatic bulk modulus is a single crystal's, in the limit of zero pressure. The minimum conductivity is Cahill's estimate of what vibrations alone would carry in the same solid fully disordered, at high temperature, and isn't the crystal's.", "An elastically stable crystal can still have unstable vibrations.", "The remaining notes are on the crystal's structure and ground state.", "In a wide-gap oxide of Ti, V, Nb, Ta, Mo or W, the gap in r²SCAN is typically 0 to 15% below the measured edge of absorption, by our tests."], "caution": "Some of these results are doubtful; see the notes after them.", "structure": {"cell": {"a": 5.166, "b": 8.725, "c": 9.787, "alpha": 73.41, "beta": 85.64, "gamma": 85.23}, "sites": [["Ti", "2i", 0.0541, 0.3721, 0.3058], ["Ti", "2i", 0.2658, 0.7629, 0.1608], ["H", "2i", 0.1462, 0.852, 0.4621], ["H", "2i", 0.2323, 0.6611, 0.9019], ["H", "2i", 0.4174, 0.5481, 0.8246], ["H", "2i", 0.3731, 0.7898, 0.5605], ["P", "2i", 0.2197, 0.172, 0.068], ["P", "2i", 0.2489, 0.3172, 0.6206], ["O", "2i", 0.0414, 0.7777, 1.0017], ["O", "2i", 0.031, 0.2176, 0.7083], ["O", "2i", 0.2031, 0.225, 0.206], ["O", "2i", 0.1883, 0.8224, 0.5616], ["O", "2i", 0.1912, 0.4952, 0.611], ["O", "2i", 0.2416, 0.5354, 0.2131], ["O", "2i", 0.2446, 0.6012, 0.8308], ["O", "2i", 0.2685, 0.2954, 0.4686], ["O", "2i", 0.2763, 0.9918, 0.1049], ["O", "2i", 0.4388, 0.2583, 0.9686], ["O", "2i", 0.4901, 0.7442, 0.3151]], "relaxed_in": "r²SCAN", "starting_structure": "a measured one from the Crystallography Open Database"}, "values": {"bulk_modulus_GPa": 51.0, "shear_modulus_GPa": 28.3, "young_modulus_GPa": 71.7, "poisson_ratio": 0.27, "elastically_stable": true, "elastic_constants_GPa": {"C11": 124, "C12": 36.1, "C13": 33.1, "C22": 60.1, "C23": 54.8, "C33": 141, "C44": 33.1, "C55": 50.3, "C66": 23.8, "C14": 5.9, "C15": 18.7, "C16": 2.2, "C24": 24.9, "C25": 1.0, "C26": -1.7, "C34": 24.6, "C35": 17.8, "C36": 0.9, "C45": -6.0, "C46": -3.9, "C56": -8.1}, "density_g_per_cm3": 2.67, "hydrostatic_bulk_modulus_GPa": 38.3, "bulk_modulus_bounds_GPa": [38.3, 63.7], "shear_modulus_bounds_GPa": [21.8, 34.8], "universal_anisotropy_index": 3.6, "bulk_over_shear_modulus": 1.8, "young_moduli_along_x_y_z_GPa": [91.8, 25.6, 82.9], "linear_compressibilities_along_x_y_z_per_TPa": [3.3, 20.3, 2.46], "longitudinal_sound_speed_km_per_s": 5.77, "transverse_sound_speed_km_per_s": 3.26, "mean_sound_speed_km_per_s": 3.63, "debye_temperature_K": 484, "minimum_lattice_thermal_conductivity_W_per_m_K": 1.4}, "ground_state": {"method": "r²SCAN", "program": "dft", "energy_above_hull_meV_per_atom": 0, "magnetic_order": "none"}, "notes_on_the_results": {"notes": ["The crystal is so anisotropic that its polycrystal's moduli are only a rough guide."]}, "run_times": {"this_property": ["r²SCAN relaxation in a fixed cell for the elastic constants, 13 runs (38 atoms, 54 k-points): from 34 s (6 steps) to 58 s (8 steps) on 16 vCPUs (AMD EPYC), summing to 9.5 min."]}}